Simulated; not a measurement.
{"formula": "CaIr3B2", "space_group": "P6/mmm", "property": "relaxed structure and formation energy", "method": {"name": "r²SCAN", "program": "our DFT code", "known_error": "On alloys and other crystals with few anions or none in our tests, it missed measured formation enthalpies by 0.05 eV per atom and volumes by 1.5% on average. Its competing phases and elements may have used any of our builds. Put on one zero, their energies agreed within 0.13 meV per atom in nine of ten, but about one magnetic run in fifty ended in another state."}, "notes": ["A learned potential took the relaxation's first steps, and DFT finished it. No distortion of lower symmetry was looked for, except any that an order of spins or orbitals brings, so the crystal may be unstable against one.", "The values with spin–orbit coupling rest on a further run, with no atom moved. All the others leave it out. In our tests on six compounds, our DFT code and VASP differed by 0.01 eV per atom on average in the coupling's effect on the formation energy.", "The hull is built from a list of measured and predicted phases of these elements, in the same method. Most of those were relaxed by a learned potential and then loosely by DFT, which in a few left the potential's cell as it was.", "In our tests the cohesive energies of 22 transition metals missed by 0.4 eV per atom on average, and a compound carries its elements' errors in proportion.", "The states at the Fermi level are averaged over about 0.1 eV.", "The formation energy is relative to fcc Ca, fcc Ir and α-rhombohedral B.", "Our list of phases has no other structure of this formula, so none was compared."], "values": {"formation_energy_eV_per_atom": -0.652, "energy_above_hull_meV_per_atom": 10, "cohesive_energy_eV_per_atom": 6.62, "band_gap_eV": 0.0, "states_at_fermi_level_per_eV_per_atom": 0.16, "unenhanced_sommerfeld_coefficient_mJ_per_K2_per_mol_of_atoms": 0.38, "density_g_per_cm3": 13.32, "volume_Å3_per_atom": 13.26, "magnetic_order": "none", "formation_energy_with_spin_orbit_eV_per_atom": -0.632, "band_gap_with_spin_orbit_eV": 0.0, "states_at_fermi_level_with_spin_orbit_per_eV_per_atom": 0.15, "dimensions_of_bonding": 3, "is_polar": false, "nearest_neighbours_Å": {"Ir–B": 2.18, "Ca–Ca": 2.92}, "neighbours": {"Ca": "2 Ca at 2.92 Å, 12 Ir at 3.16 Å and 6 B at 3.24 Å", "Ir": "4 B at 2.18 Å, 6 Ir (4 at 2.80 and 2 at 2.92 Å) and 4 Ca at 3.16 Å", "B": "6 Ir at 2.18 Å and 3 Ca at 3.24 Å"}, "lowest_mixture_of_other_formulas": [{"formula": "Ca3Ir8B6", "space_group": "Fmmm", "share_of_atoms": 0.944, "formation_energy_eV_per_atom": -0.702, "structure_is_by_analogy": true}, {"formula": "Ir", "share_of_atoms": 0.056}], "energy_above_that_mixture_meV_per_atom": 10}, "structure": {"cell": {"a": 5.607, "c": 2.922}, "sites": [["Ca", "1a", 0, 0, 0], ["Ir", "3g", 0.5, 0, 0.5], ["B", "2c", "1/3", "2/3", 0]], "relaxed_in": "r²SCAN", "before_relaxation": {"source": "a calculated one, made by putting other elements into a structure from the Materials Project or the Crystallography Open Database and relaxing it with the learned potential PET-OMat", "space_group": "P6/mmm", "cell": {"a": 5.649, "c": 2.932}, "sites": [["Ca", "1a", 0, 0, 0], ["Ir", "3g", 0.5, 0, 0.5], ["B", "2c", "1/3", "2/3", 0]]}}, "notes_on_the_results": {"notes": ["The relaxed crystal is itself among the listed phases, one built by analogy with a form of CaRh₃B₂.", "No lower state came from starting with parallel spins."]}, "run_times": {"relaxation_and_ground_state": ["The learned potential PET-MAD, first guess at the structure, which DFT may not use (6 atoms): 12 s on 4 vCPUs (AMD EPYC).", "Our DFT code, r²SCAN single point, 5 runs (6 atoms): from 6 s (128 k-points, spin-polarised) to 9 s (588 k-points, spin-polarised, light settings) on 4 vCPUs (AMD EPYC), summing to 37 s.", "Our DFT code, r²SCAN relaxation (6 atoms, 637 k-points, 5 steps): 11 s on 4 vCPUs (AMD EPYC).", "Our DFT code, r²SCAN single point with band energies (6 atoms, 686 k-points, bands at 228 k-points): 9 s on 4 vCPUs (AMD EPYC).", "Our DFT code, r²SCAN single point with density of states (6 atoms, 250 k-points, 2,000-point k-mesh for the density of states): 9 s on 4 vCPUs (AMD EPYC).", "Our DFT code, r²SCAN+SOC single point with density of states (6 atoms, 250 k-points, 2,000-point k-mesh for the density of states): 12 s on 16 vCPUs (AMD EPYC).", "Together these used 8.4 vCPU-minutes."]}}